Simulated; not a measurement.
{"formula": "ScGe3Te6", "space_group": "P2_1/m", "property": "band gap", "method": {"name": "HSE06, without phonons or spin–orbit coupling, but for the values that name the coupling", "program": "dft", "known_error": "In our tests HSE06 closed several narrow gaps, of up to 0.3 eV, and an optical one of 0.75 eV. A zero can also be false where the real crystal has a lower symmetry."}, "notes": ["The calculation keeps the crystal's symmetry, so it could miss a gap that needs orbitals or charges to order, or atoms to pair."], "caution": "The crystal's structure or ground state is in some doubt; see the notes after the results.", "values": {"band_gap_eV": 0.0, "band_gap_with_spin_orbit_eV": 0.0}, "structure": {"cell": {"a": 12.846, "b": 3.995, "c": 12.284, "beta": 112.19}, "sites": [["Sc", "2e", 0.2076, 0.25, 0.0418], ["Ge", "2e", 0.361, 0.25, 0.4992], ["Ge", "2e", 0.6856, 0.25, 0.1951], ["Ge", "2e", 0.9083, 0.25, 0.7068], ["Te", "2e", 0.1409, 0.25, 0.4631], ["Te", "2e", 0.1693, 0.25, 0.7704], ["Te", "2e", 0.5652, 0.25, 0.332], ["Te", "2e", 0.619, 0.25, 0.9658], ["Te", "2e", 0.7267, 0.25, 0.7612], ["Te", "2e", 0.9798, 0.25, 0.0976]], "relaxed_in": "r²SCAN+rVV10", "starting_structure": "a calculated one from the Alexandria database"}, "ground_state": {"method": "r²SCAN+rVV10", "program": "dft", "energy_above_hull_meV_per_atom": 87, "band_gap_eV": 0.0, "band_gap_with_spin_orbit_eV": 0.0, "magnetic_order": "none"}, "notes_on_the_results": {"notes": ["When HSE06 is made self-consistent with spin–orbit coupling, there is still no gap.", "The remaining notes are on the crystal's structure and ground state.", "The crystal's relaxation moved far from the starting structure."]}, "run_times": {"this_property": ["HSE06 single point with band energies (20 atoms, 36 k-points, bands at 11 k-points): 90 min on 32 vCPUs (AMD EPYC).", "r²SCAN+SOC single point with band energies (20 atoms, 56 k-points, with a search for the band edges over many further k-points): 33 s on 16 vCPUs (AMD EPYC).", "HSE06+SOC single point with band energies (20 atoms, 36 k-points, bands at 2 k-points): 30 min on 8 vCPUs (Intel Xeon).", "r²SCAN single point (20 atoms, 18 k-points): 3 s on one H100 GPU.", "r²SCAN single point (20 atoms, 160 k-points): 31 s on 16 vCPUs (Intel Xeon).", "r²SCAN single point with band energies (20 atoms, 84 k-points, bands at 138 k-points): 60 s on 16 vCPUs (Intel Xeon).", "Together these used 53 vCPU-hours and 3 s of an H100."]}}